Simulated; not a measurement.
{"formula": "MgCdSi2P4", "space_group": "I-4", "property": "band gap under pressure", "method": {"name": "r²SCAN, from cells of slightly less and more volume with the shape and atoms relaxed, at 0 K", "program": "dft", "known_error": "In our tests of r²SCAN on nine mostly stiff crystals without moments, the gap's dE/d ln V was on average 1.0 eV from the measured one and its dE/dP 7 meV per GPa, though a soft crystal's error per GPa can be many times that."}, "notes": ["The remaining notes are on the crystal's structure and ground state.", "The gap in r²SCAN is typically 20 to 30% too narrow, by our tests."], "values": {"gap_slope_with_pressure_meV_per_GPa": -26.7, "gap_slope_with_log_volume_eV": 2.16, "least_direct_gap_slope_with_log_volume_eV": 2.16, "hydrostatic_bulk_modulus_GPa": 80.9}, "structure": {"cell": {"a": 5.703, "c": 10.351}, "sites": [["Mg", "2a", 0, 0, 0], ["Cd", "2c", 0, 0.5, 0.25], ["Si", "2b", 0, 0, 0.5], ["Si", "2d", 0, 0.5, 0.75], ["P", "8g", 0.2057, 0.253, 0.6232]], "relaxed_in": "r²SCAN", "starting_structure": "a calculated one from the Open Quantum Materials Database"}, "ground_state": {"method": "r²SCAN", "program": "dft", "energy_above_hull_meV_per_atom": 0, "band_gap_eV": 1.72, "magnetic_order": "none"}, "notes_on_the_results": {"notes": ["With 2% less and more volume (steps of 0.02 in ln V), and the shape and atoms relaxed, the pressure changes by +1.69 and −1.55 GPa, which is a bulk modulus of 80.9 GPa. Each 1% of volume changes a by 0.29% and c by 0.43%.", "The r²SCAN gap changes by −44 meV when squeezed and by +43 meV when stretched, so dE/d ln V is 2.16 eV and dE/dP is −26.7 meV per GPa.", "The gap stays direct, so the least direct gap has nearly the same slope."]}, "run_times": {"this_property": ["r²SCAN relaxation in a fixed cell, 7 runs (8 atoms, 245 k-points): from 5 s (1 step) to 12 s (2 steps) on 16 vCPUs (AMD EPYC), summing to 49 s.", "r²SCAN single point with band energies, 3 runs (8 atoms, 4×4×4 k-mesh, bands at 44 k-points): 5 to 13 s each on 4 vCPUs, summing to 30 s.", "Together these used 15 vCPU-minutes."]}}